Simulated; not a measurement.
{"formula": "Nd2Zr2O7", "space_group": "Fd-3m", "property": "sound speeds, the Debye temperature, and rough estimates of the thermal conductivity", "method": {"name": "Christoffel's equation for sound, starting from the crystal as relaxed in vdW-DF-cx", "program": "VASP 6.6.1", "run_in": "vdW-DF-cx", "by_quantity": ["Debye temperature, longitudinal speed of sound, transverse speed of sound: vdW-DF-cx, from the elastic constants"], "in_general": "The elastic constants, from strained cells in the ground state's own method, give the speeds and the Debye temperature. Cahill's model gives the conductivity of a glass, and Slack's formula a rough one for the crystal, with no scattering calculated and the anharmonicity guessed from Poisson's ratio. In our test on 51 measured crystals, with r²SCAN's elastic constants, Slack's was typically off by a factor of 2.6, either way. The ground state's own program gives the stresses. Our own scripts fit the elastic constants to them, and apply the published formulas.", "caveats": ["Our PAW files hold the 4f electrons of Nd in the core, as those of a trivalent ion, so its 4f moments and levels are left out unless a method treats that shell by name."]}, "structure": {"origin_choice": 2, "cell": {"a": 10.667}, "sites": [["Nd", "16c", 0, 0, 0], ["Zr", "16d", 0.5, 0.5, 0.5], ["O", "8a", 0.125, 0.125, 0.125], ["O", "48f", 0.4147, 0.125, 0.125]], "relaxed_in": "vdW-DF-cx", "starting_structure": "a measured one from the Crystallography Open Database"}, "values": {"longitudinal_sound_speed_of_a_polycrystal_in_km/s": 6.78, "shear_sound_speed_of_a_polycrystal_in_km/s": 3.77, "Debye_mean_of_the_sound_speeds_in_km/s": 4.2, "highest_sound_speed_in_any_direction_in_km/s": 6.81, "lowest_sound_speed_in_any_direction_in_km/s": 3.72, "acoustic_impedance_of_a_polycrystal_in_MRayl": 43.3, "Debye_temperature_from_the_elastic_constants_in_K": 521, "least_lattice_thermal_conductivity_at_300_K_by_Cahill's_model_in_W/(m_K)": 1.15, "lattice_thermal_conductivity_at_300_K_by_Slack's_formula_in_W/(m_K)": 9.0}, "notes_on_the_results": {"notes": ["Sound, from the elastic constants by VASP's vdW-DF-cx: in a polycrystal 6.78 km/s lengthwise and 3.77 in shear, from a bulk modulus of 172 GPa, a shear modulus of 90.8 GPa and a density of 6.38 g/cm³. Its acoustic impedance is 43.3 MRayl.", "The three waves' speeds in km/s are 6.75, 3.80 and 3.80 along a. Over all directions they range from 3.72 to 6.81.", "Debye temperature: 521 K, from a mean speed of 4.20 km/s, which is over the single crystal's directions and weights the slowest waves most.", "Cahill's model gives 1.15 W/(m K) at 300 K for the conductivity that its lattice would have as a glass, which is roughly the least that it could have.", "Slack's formula gives 9 W/(m K) at 300 K, for 22 atoms in the primitive cell and a Grüneisen parameter of 1.63, which is only guessed from Poisson's ratio, 0.28. No scattering of phonons was calculated."]}, "run_times": {"this_calculation": ["The learned potential PET-OMat, finite-difference Hessian to precondition DFT's relaxation, 2 runs (22 atoms): 14 to 16 s each on 4 vCPUs (AMD EPYC).", "VASP, vdW-DF-cx relaxation in a fixed cell for the elastic constants, 2 runs (22 atoms, 4×4×4 k-mesh): 2.5 min (3 steps) and 3.6 min (2 steps) on 32 vCPUs (AMD EPYC).", "Together these used 3.3 vCPU-hours."]}}